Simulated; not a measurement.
{"subject": "A step of wet etching: the Si–Ge bond of Si(GeH₃)(OH)F–GeH₃, attacked in water by HF₂⁻, with 3 further water molecules", "context": "The cluster is a free molecule that stands for one site of SiGe, with no lattice to hold it. The etchant is met in buffered and dilute HF. Clusters and etchants are crossed systematically, so this needn't be a workable etch, and one step's rate isn't a film's etch rate.", "cluster_smiles": "O[Si:1](F)([GeH3])[GeH3:2]", "etchant_smiles": "[F-:3].F", "numbered_atoms": "1 is the centre, 2 leaves it, and 3 or an atom like it attacks. Protons on N, O, S and halogens are free to move, so the names are of the starting forms.", "total_charge": -1, "method": {"search": "A learned potential (OrbMol-v2), with a correction for the solvent that we fitted to DFT, searched at random for the complexes, intermediates and saddles, with protons passing directly or by way of the other molecules. It kept only paths on which the named etchant breaks the named bond, though a water may bind the centre too, and which leave the cluster's other bonds whole. So an attack by another of the molecules, on another bond or on a capping group may be faster. Most of that search ran on a quicker network that we taught to copy the potential, which then refined the lowest. All structures are closed shells, so no path by way of radicals, or of the solid's own electrons and holes, was searched.", "structures_and_vibrations": "B3LYP-D4 in PySCF, in a C-PCM continuum of water with SMD's radii (but at least 2 Å for metals), then converged the lowest candidates, followed each saddle downhill to both its ends by relaxations in short steps, and gave the vibrations, by differences of its forces. Its basis is def2-SVP on H to F, and def2-TZVP on heavier atoms without the main groups' f functions, with diffuse functions on N, chalcogens and halogens. Every structure, vibration and energy here is from DFT or beyond. ", "energies": "Final energies are single points by PySCF, in the def2-TZVPD basis with density fitting, in SMD's continuum of water at 25 °C, with SMD18's radii for Br and I and at least 2 Å for each metal. Elements past Kr have def2's scalar-relativistic core potentials, and there is no other relativity, no spin–orbit coupling and no counterpoise correction. The second continuum is C-PCM, with 1.2 times the van der Waals radii (1.32 Å for H, and at least 2.4 Å for metals) and no surface tensions. The values in a vacuum are on the same structures. There most ions with two or more negative charges don't bind their last electrons, which only the basis holds in. CCSD(T) is a composite estimate of its basis limit in a vacuum, with ωB97M-V's solvation energy added: Hartree–Fock in quadruple zeta, MP2's correlation extrapolated from triple and quadruple zeta (both by PySCF), and Psi4's DLPNO-CCSD(T) less its local MP2 in triple zeta, with its normal cut-offs, but for a tight one on pairs and looser ones on triples. The bases are jun-cc-pV(n+d)Z for H, B to F and Al to Cl, cc-pwCVnZ for the d block, and aug-cc-pwCVnZ less its highest diffuse shell for the heavier p block, with core potentials from Cu on. The d block's outer cores and the heavier p block's d shells are correlated, and other cores are frozen. On 14 small reactions of ours, the local approximation was 0.014 eV (0.6% of their mean size) from canonical CCSD(T) on average, and at most 0.04 eV (3%), and bound every complex a little too weakly.", "charges_and_bond_orders": "Charges, Wiberg's bond orders (both in intrinsic atomic orbitals) and frontier levels are ωB97M-V's in SMD. Atoms are numbered by their lines in that point's own structure, and angles are in degrees.", "free_energies": "A free energy adds to each method's energy the zero-point and thermal terms of a rigid rotor and harmonic oscillator, with Grimme's free-rotor entropy for soft modes, at 1 mol/L. Each state is the lowest arrangement that was found for it, with no symmetry number or entropy of conformers, so values are for one bond. Changes of conformer and of hydrogen bonds, the moves of protons away from an intermediate's centre or within the reactants' and products' complexes, and a metal's uptake of water are all taken to be fast.", "barriers_and_rates": "The barrier is the largest rise in free energy along the path, from the separate reactants, their complex, or any intermediate that is reached before that rise's top. B3LYP-D4, with estimated thermal terms, judges which minima off the path are so reached. But where such a minimum seemed deep enough to raise the barrier, and its way in lay within about 30 kJ/mol of that top, ωB97M-V at 25 °C settles it for all methods. Every method's barrier is along the path that is lowest by ωB97M-V, which needn't be its own lowest. Rates are Eyring's, with no tunnelling or recrossing. The continuum is that of pure water at 25 °C at every temperature, which is a rough stand-in for a hot or concentrated bath, and its own entropy is counted in the energy. Bringing molecules together costs a gas's entropy here, so a barrier from the separate reactants probably grows too fast with temperature, by roughly 15 kJ/mol in 100 K, and these rates give no reliable activation energy."}, "known_errors": "These calculations missed their check against measurements, in every method. On 31 measured rates of molecules in water, ωB97M-V's barriers are 13 kJ/mol (17%) off on average, which is over a hundredfold in rate. It orders 49 of 53 clearly different pairs of molecules' rates rightly, but its differences are about as far off as the measured ones are large. Against 19 etch rates of Si, Ge and their compounds, each taken as one site's barrier, it's 27 kJ/mol (30%) off, and orders only 16 of 21 clear pairs rightly, so it doesn't predict selectivities. Its 22 activation energies are 30 kJ/mol (51%) too low on average. No molecule tested an oxidation, fluoride's attack on Si, or any bond of Si or Ge but Si–O, and nothing tested HfO₂, ZrO₂, a low-k film or any III–V compound but AlN. For bonds of Ge, ωB97M-V rightly makes SiGe slower than Si in TMAH, but with a barrier 40 kJ/mol (46%) too high. That of Ge in H₂O₂ is 57 (83%) too high, which wrongly makes it slower than Si there, though it really etches far faster. In our own tests, three new searches in place of the one, with an earlier and less thorough way of following them up, moved 102 barriers by 4 kJ/mol (6%) on average, 13 of them by over 10, and by at most 26. Converging and vibrating the structures again in a triple-zeta basis on every atom moved 21 smaller cases' barriers by 1.2 kJ/mol (1.4%) on average, and by at most 4. The forces leave out the grid's response. Adding it, on a finer grid, moved 34 structures' free energies by 0.3 kJ/mol on average (0.4% of a typical barrier), and by at most 3.", "separate_reactants": {"about": "The zero of every level is the cluster alone at 1 mol/L, and the etchant together with its waters at 1 mol/L, each in the continuum. The etchant's waters are arranged as in a further search, for forms with fewer hydrogen bonds, whose softer vibrations lower the free energy. ", "cluster": {"centre": "Si2", "centre's_charge": 1.18, "centre's_neighbours": [{"atoms": "Si2–Ge5", "group": "GeH₃, which leaves", "length_ang": 2.391, "bond_order": 0.94, "charge": 0.19}, {"atoms": "Si2–O1", "group": "OH", "length_ang": 1.651, "bond_order": 0.79, "charge": -0.9, "hydrogen_bonds_accepted": 0, "angle_from_the_leaving_atom": 107}, {"atoms": "Si2–F3", "group": "F", "length_ang": 1.643, "bond_order": 0.59, "charge": -0.6, "hydrogen_bonds_accepted": 0, "angle_from_the_leaving_atom": 107}, {"atoms": "Si2–Ge4", "group": "GeH₃", "length_ang": 2.397, "bond_order": 0.93, "charge": 0.17, "angle_from_the_leaving_atom": 117}], "highest_filled_eV": -9.222, "lowest_empty_eV": 0.92}, "etchant_with_its_waters": {"molecules": "HF₂⁻ + 3 H₂O", "highest_filled_eV": -11.33, "imaginary_modes_counted_as_real_per_cm": ["52i"]}}, "mechanism": "associative: the centre takes a new group, and the bond breaks afterwards", "lowest_path_found": [{"point": "the reactants' complex", "molecules": "Ge₂SiH₇OF + HF₂⁻ + 3 H₂O", "free_energy_at_25_C_kJ_per_mol": {"ωB97M-V": 28.1, "PBE0-D3(BJ)": 22.0, "r²SCAN-D4": 17.5, "LC-ωPBE-D3(BJ)": 30.9, "ωB97M-V in C-PCM": 25.9}, "energy_without_thermal_terms_by_ωB97M-V_kJ_per_mol": -43.0, "centre": "Si2", "centre's_charge": 1.19, "centre's_neighbours": [{"atoms": "Si2–Ge5", "group": "GeH₃, which leaves", "length_ang": 2.397, "bond_order": 0.92, "charge": 0.16}, {"atoms": "Si2–O1", "group": "OH", "length_ang": 1.636, "bond_order": 0.81, "charge": -0.91, "hydrogen_bonds_accepted": 1, "angle_from_the_leaving_atom": 112}, {"atoms": "Si2–F3", "group": "F", "length_ang": 1.644, "bond_order": 0.59, "charge": -0.6, "hydrogen_bonds_accepted": 0, "angle_from_the_leaving_atom": 105}, {"atoms": "Si2–Ge4", "group": "GeH₃", "length_ang": 2.392, "bond_order": 0.94, "charge": 0.18, "angle_from_the_leaving_atom": 116}], "imaginary_modes_counted_as_real_per_cm": ["9i"]}, {"point": "saddle 1", "what": "Between the two ends of its descents, Si2–F6 forms.", "unstable_mode_per_cm": "68i", "that_mode_mostly_changes": ["Si2–F6"], "free_energy_at_25_C_kJ_per_mol": {"ωB97M-V": 32.4, "PBE0-D3(BJ)": 38.4, "r²SCAN-D4": 27.9, "LC-ωPBE-D3(BJ)": 40.8, "ωB97M-V in C-PCM": 31.3}, "energy_without_thermal_terms_by_ωB97M-V_kJ_per_mol": -42.7, "centre": "Si2", "centre's_charge": 1.22, "centre's_neighbours": [{"atoms": "Si2–Ge5", "group": "GeH₃, which leaves", "length_ang": 2.393, "bond_order": 0.91, "charge": 0.16}, {"atoms": "Si2–O1", "group": "OH", "length_ang": 1.662, "bond_order": 0.76, "charge": -0.92, "hydrogen_bonds_accepted": 0, "angle_from_the_leaving_atom": 118}, {"atoms": "Si2–F3", "group": "F", "length_ang": 1.686, "bond_order": 0.52, "charge": -0.64, "hydrogen_bonds_accepted": 0, "angle_from_the_leaving_atom": 98}, {"atoms": "Si2–Ge4", "group": "GeH₃", "length_ang": 2.393, "bond_order": 0.91, "charge": 0.15, "angle_from_the_leaving_atom": 121}, {"atoms": "Si2–F6", "group": "F", "length_ang": 2.193, "bond_order": 0.2, "charge": -0.63, "hydrogen_bonds_accepted": 3, "angle_from_the_leaving_atom": 81}]}, {"point": "intermediate 1", "what": "an adduct", "molecules": "Ge₂SiH₇OF₂⁻ + HF + 3 H₂O", "free_energy_at_25_C_kJ_per_mol": {"ωB97M-V": 15.5, "PBE0-D3(BJ)": 19.2, "r²SCAN-D4": 9.1, "LC-ωPBE-D3(BJ)": 23.5, "ωB97M-V in C-PCM": 9.4}, "energy_without_thermal_terms_by_ωB97M-V_kJ_per_mol": -61.2, "centre": "Si2", "centre's_charge": 1.25, "centre's_neighbours": [{"atoms": "Si2–Ge5", "group": "GeH₃, which leaves", "length_ang": 2.403, "bond_order": 0.89, "charge": 0.13}, {"atoms": "Si2–O1", "group": "OH", "length_ang": 1.699, "bond_order": 0.68, "charge": -0.86, "hydrogen_bonds_accepted": 1, "angle_from_the_leaving_atom": 118}, {"atoms": "Si2–F3", "group": "F", "length_ang": 1.754, "bond_order": 0.45, "charge": -0.66, "hydrogen_bonds_accepted": 0, "angle_from_the_leaving_atom": 90}, {"atoms": "Si2–Ge4", "group": "GeH₃", "length_ang": 2.401, "bond_order": 0.9, "charge": 0.14, "angle_from_the_leaving_atom": 123}, {"atoms": "Si2–F7", "group": "F", "length_ang": 1.801, "bond_order": 0.4, "charge": -0.61, "hydrogen_bonds_accepted": 2, "angle_from_the_leaving_atom": 91}]}, {"point": "saddle 2", "what": "Between the two ends of its descents, Si2–Ge5 breaks.", "unstable_mode_per_cm": "22i", "that_mode_mostly_changes": ["Si2–Ge5"], "free_energy_at_25_C_kJ_per_mol": {"ωB97M-V": 44.9, "PBE0-D3(BJ)": 49.9, "r²SCAN-D4": 39.6, "LC-ωPBE-D3(BJ)": 72.7, "ωB97M-V in C-PCM": 40.3}, "energy_without_thermal_terms_by_ωB97M-V_kJ_per_mol": -27.3, "centre": "Si2", "centre's_charge": 1.6, "centre's_neighbours": [{"atoms": "Si2–Ge5", "group": "GeH₃, which leaves", "length_ang": 3.414, "bond_order": 0.15, "charge": -0.36}, {"atoms": "Si2–O1", "group": "OH", "length_ang": 1.628, "bond_order": 0.78, "charge": -0.9, "hydrogen_bonds_accepted": 1, "angle_from_the_leaving_atom": 84}, {"atoms": "Si2–F3", "group": "F", "length_ang": 1.639, "bond_order": 0.58, "charge": -0.61, "hydrogen_bonds_accepted": 0, "angle_from_the_leaving_atom": 175}, {"atoms": "Si2–Ge4", "group": "GeH₃", "length_ang": 2.369, "bond_order": 0.92, "charge": 0.16, "angle_from_the_leaving_atom": 76}, {"atoms": "Si2–F6", "group": "F", "length_ang": 1.62, "bond_order": 0.62, "charge": -0.58, "hydrogen_bonds_accepted": 0, "angle_from_the_leaving_atom": 77}], "other_imaginary_modes_counted_as_real_per_cm": ["42i"]}, {"point": "intermediate 2", "what": "an intermediate with the bond broken and a new group on the centre", "molecules": "GeSiH₄OF₂ + GeH₃⁻ + HF + 3 H₂O", "free_energy_at_25_C_kJ_per_mol": {"ωB97M-V": 32.4, "PBE0-D3(BJ)": 35.9, "r²SCAN-D4": 23.2, "LC-ωPBE-D3(BJ)": 60.2, "ωB97M-V in C-PCM": 25.1}, "energy_without_thermal_terms_by_ωB97M-V_kJ_per_mol": -41.3, "centre": "Si2", "centre's_charge": 1.65, "centre's_neighbours": [{"atoms": "Si2–Ge5", "group": "GeH₃, which leaves", "length_ang": 4.164, "bond_order": 0, "charge": -0.37}, {"atoms": "Si2–O1", "group": "OH", "length_ang": 1.616, "bond_order": 0.81, "charge": -0.91, "hydrogen_bonds_accepted": 1, "angle_from_the_leaving_atom": 73}, {"atoms": "Si2–F3", "group": "F", "length_ang": 1.622, "bond_order": 0.62, "charge": -0.59, "hydrogen_bonds_accepted": 0, "angle_from_the_leaving_atom": 166}, {"atoms": "Si2–Ge4", "group": "GeH₃", "length_ang": 2.378, "bond_order": 0.92, "charge": 0.17, "angle_from_the_leaving_atom": 83}, {"atoms": "Si2–F7", "group": "F", "length_ang": 1.618, "bond_order": 0.62, "charge": -0.59, "hydrogen_bonds_accepted": 0, "angle_from_the_leaving_atom": 67}]}, {"point": "saddle 3", "what": "Between the two ends of its descents, H24 moves from O1 to Ge5.", "unstable_mode_per_cm": "1102i", "that_mode_mostly_changes": ["O1–H24", "Ge5–H24"], "free_energy_at_25_C_kJ_per_mol": {"ωB97M-V": 36.8, "PBE0-D3(BJ)": 35.1, "r²SCAN-D4": 17.3, "LC-ωPBE-D3(BJ)": 58.4, "ωB97M-V in C-PCM": 28.9}, "energy_without_thermal_terms_by_ωB97M-V_kJ_per_mol": -22.2, "centre": "Si2", "centre's_charge": 1.62, "centre's_neighbours": [{"atoms": "Si2–Ge5", "group": "GeH₃, which leaves", "length_ang": 4.153, "bond_order": 0, "charge": -0.14}, {"atoms": "Si2–O1", "group": "OH", "length_ang": 1.594, "bond_order": 0.92, "charge": -0.97, "hydrogen_bonds_accepted": 1, "angle_from_the_leaving_atom": 39}, {"atoms": "Si2–F3", "group": "F", "length_ang": 1.639, "bond_order": 0.58, "charge": -0.58, "hydrogen_bonds_accepted": 1, "angle_from_the_leaving_atom": 85}, {"atoms": "Si2–Ge4", "group": "GeH₃", "length_ang": 2.375, "bond_order": 0.92, "charge": 0.17, "angle_from_the_leaving_atom": 155}, {"atoms": "Si2–F7", "group": "F", "length_ang": 1.626, "bond_order": 0.61, "charge": -0.59, "hydrogen_bonds_accepted": 0, "angle_from_the_leaving_atom": 86}], "other_changing_bonds": [{"atoms": "O1–H24", "length_ang": 1.214, "bond_order": 0.41}, {"atoms": "Ge5–H24", "length_ang": 1.879, "bond_order": 0.51}], "other_imaginary_modes_counted_as_real_per_cm": ["5i"]}, {"point": "the products' complex", "molecules": "GeSiH₄OF₃⁻ + GeH₄ + 3 H₂O", "free_energy_at_25_C_kJ_per_mol": {"ωB97M-V": -106.1, "PBE0-D3(BJ)": -80.6, "r²SCAN-D4": -100.9, "LC-ωPBE-D3(BJ)": -89.3, "ωB97M-V in C-PCM": -106.6}, "energy_without_thermal_terms_by_ωB97M-V_kJ_per_mol": -178.4, "centre": "Si2", "centre's_charge": 1.68, "centre's_neighbours": [{"atoms": "Si2–Ge5", "group": "GeH₄, which leaves", "length_ang": 4.417, "bond_order": 0, "charge": 0.39}, {"atoms": "Si2–O1", "group": "OH", "length_ang": 1.663, "bond_order": 0.72, "charge": -0.89, "hydrogen_bonds_accepted": 1}, {"atoms": "Si2–F3", "group": "F", "length_ang": 1.653, "bond_order": 0.58, "charge": -0.61, "hydrogen_bonds_accepted": 0}, {"atoms": "Si2–Ge4", "group": "GeH₃", "length_ang": 2.395, "bond_order": 0.86, "charge": 0.09}, {"atoms": "Si2–F6", "group": "F", "length_ang": 1.761, "bond_order": 0.44, "charge": -0.63, "hydrogen_bonds_accepted": 1}, {"atoms": "Si2–F7", "group": "F", "length_ang": 1.716, "bond_order": 0.48, "charge": -0.66, "hydrogen_bonds_accepted": 0}]}], "barrier": {"at_25_C_kJ_per_mol": {"ωB97M-V": 44.9, "PBE0-D3(BJ)": 49.9, "r²SCAN-D4": 39.6, "LC-ωPBE-D3(BJ)": 72.7, "ωB97M-V in C-PCM": 40.3}, "range_over_the_methods_kJ_per_mol": 33.1, "that_range_as_percent_of_ωB97M-V's_barrier": 74, "by_ωB97M-V_it_runs": "from the separate reactants to saddle 2", "its_parts_by_ωB97M-V_kJ_per_mol": {"energy_in_a_vacuum": -79.8, "the_continuum": 52.5, "zero_point_energy": 8.5, "thermal_enthalpy": -5.6, "minus_T_times_entropy": 69.3}, "the_same_rise_by_the_structures'_B3LYP-D4_kJ_per_mol": 65.4}, "rates": [{"celsius": 25, "barrier_by_ωB97M-V_kJ_per_mol": 44.9, "log10_of_the_rate_per_second_with_1_mol_per_L_of_etchant": {"ωB97M-V": 4.9, "PBE0-D3(BJ)": 4.0, "r²SCAN-D4": 5.9, "LC-ωPBE-D3(BJ)": 0.0, "ωB97M-V in C-PCM": 5.7}, "log10_of_the_dilute_rate_constant_from_the_separate_reactants_by_ωB97M-V_L_per_mol_s": 4.9}, {"celsius": 80, "barrier_by_ωB97M-V_kJ_per_mol": 57.2, "log10_of_the_rate_per_second_with_1_mol_per_L_of_etchant": {"ωB97M-V": 4.4, "PBE0-D3(BJ)": 3.7, "r²SCAN-D4": 5.2, "LC-ωPBE-D3(BJ)": 0.3, "ωB97M-V in C-PCM": 5.1}}], "net_reaction": {"about": "That bond's reaction with the neutral reagent, between separate molecules in the continuum with no explicit water, each at 1 mol/L but for water, which is pure. Against eight measured equilibria, ωB97M-V's net reactions are 28 kJ/mol (109%) too favourable for the four in which HF replaces a borate's OH, and 6 (47%) off on average for the rest. Against the NBS tables (Wagman et al., J. Phys. Chem. Ref. Data 11, Suppl. 2, 1982), ωB97M-V in SMD hydrates a lone HF 14 kJ/mol (43%) too weakly, and a water 4 kJ/mol (16%) too strongly, which by itself makes the side with HF too high.", "smiles": "F + O[Si](F)([GeH3])[GeH3] >> O[Si](F)(F)[GeH3] + [GeH4]", "free_energy_at_25_C_kJ_per_mol": {"ωB97M-V": -142.8, "PBE0-D3(BJ)": -124.4, "r²SCAN-D4": -140.6, "LC-ωPBE-D3(BJ)": -132.5, "CCSD(T)": -139.1, "ωB97M-V in C-PCM": -143.5}, "energy_without_thermal_terms_by_ωB97M-V_kJ_per_mol": -135.1}, "other_saddles_or_held_points": {"about": "These are the structures' own B3LYP-D4 energies, with no thermal terms, above the reactants' complex. None is on the paths above.", "list": [{"between": ["the products' complex", "an intermediate with the bond broken and a new group on the centre"], "is_a_saddle": true, "energy_kJ_per_mol": 22.1, "changing_bonds_ang": ["Ge–H 1.96", "O–H 1.15"]}, {"between": ["an intermediate with the bond broken and a new group on the centre", "an intermediate with the bond broken and a new group on the centre"], "is_a_saddle": true, "energy_kJ_per_mol": 30.1, "changing_bonds_ang": ["O–H 1.22", "O–H 1.19"]}, {"between": ["an intermediate with the bond broken and a new group on the centre", "an adduct"], "is_a_saddle": true, "energy_kJ_per_mol": 44.3, "changing_bonds_ang": ["Si–Ge 3.40"]}, {"between": ["an intermediate with the bond broken and a new group on the centre", "an adduct"], "is_a_saddle": true, "energy_kJ_per_mol": 45.6, "changing_bonds_ang": ["O–H 1.45", "Si–Ge 3.12", "O–H 1.05"]}, {"between": ["intermediate 1", "an adduct"], "is_a_saddle": true, "energy_kJ_per_mol": 57.3, "changing_bonds_ang": ["Si–F 2.31", "F–H 1.16", "O–H 1.19"]}, {"between": ["intermediate 1", "an adduct"], "is_a_saddle": true, "energy_kJ_per_mol": 61.4, "changing_bonds_ang": ["Si–F 2.27", "F–H 1.26", "O–H 1.04", "O–H 1.11", "O–H 1.50"]}, {"between": ["an adduct", "an adduct"], "is_a_saddle": true, "energy_kJ_per_mol": 61.7, "changing_bonds_ang": ["O–H 2.56"]}]}, "starts_in_the_search": 8689, "doubts": ["Some of these results are doubtful; see the notes after them."], "series": ["Si(GeH₃)–GeH₃, with OH or F on the centre, in which what changes is the number of F groups on the centre", "Si(GeH₃)(OH)F–GeH₃ with each etchant"], "structures_ang": {"the separate cluster": ["O -0.733 1.894 -0.470", "Si 0.083 0.459 -0.514", "F 0.905 0.418 -1.935", "Ge -1.405 -1.421 -0.550", "Ge 1.706 0.531 1.242", "H -1.538 2.001 -1.001", "H -0.617 -2.720 -0.807", "H -2.462 -1.249 -1.660", "H -2.124 -1.539 0.808", "H 0.994 0.594 2.606", "H 2.611 1.770 1.087", "H 2.579 -0.737 1.195"], "the reactants' complex": ["O -0.533 -1.423 -0.359", "Si 0.917 -1.925 0.206", "F 1.392 -3.210 -0.704", "Ge 0.589 -2.743 2.430", "Ge 2.632 -0.274 -0.076", "F -2.918 1.749 -0.830", "F -1.630 3.602 -0.405", "O -0.888 0.473 -2.103", "O -2.608 -0.134 1.126", "O 0.675 2.711 -1.548", "H -0.611 -0.707 -1.074", "H -0.570 -3.760 2.468", "H 1.866 -3.429 2.954", "H 0.244 -1.569 3.367", "H 2.273 1.009 0.702", "H 3.976 -0.806 0.461", "H 2.805 0.089 -1.565", "H -2.257 2.740 -0.595", "H -1.707 0.876 -1.733", "H -0.215 1.183 -1.972", "H -2.768 0.569 0.458", "H -1.894 -0.667 0.725", "H 1.322 2.526 -0.850", "H -0.089 3.120 -1.083"], "saddle 1": ["O -1.796 0.908 -1.851", "Si -0.263 0.267 -1.845", "F -0.006 0.478 -3.498", "Ge -0.091 -2.118 -1.750", "Ge 1.526 1.649 -1.062", "F -0.548 0.008 0.313", "F 1.961 0.270 3.330", "O -3.162 0.265 0.558", "O -0.272 1.842 2.359", "O 1.106 -1.364 1.761", "H -2.346 0.772 -1.051", "H -1.261 -2.746 -0.959", "H 1.215 -2.554 -1.046", "H -0.082 -2.771 -3.154", "H 2.445 2.130 -2.214", "H 0.991 2.916 -0.357", "H 2.426 0.909 -0.049", "H 1.641 -0.433 2.667", "H -2.219 0.014 0.687", "H -3.632 -0.574 0.437", "H 0.507 1.466 2.806", "H -0.394 1.254 1.584", "H 1.787 -1.716 1.165", "H 0.468 -0.872 1.170"], "intermediate 1": ["O 0.223 -1.477 -0.460", "Si 0.772 -0.670 0.932", "F 1.336 -2.182 1.621", "Ge 3.017 0.178 0.961", "Ge -0.761 -0.403 2.763", "F -0.956 0.258 -3.884", "F 0.181 0.855 0.179", "O -2.460 1.355 -0.284", "O -1.898 -0.742 -1.930", "O 1.010 1.603 -2.371", "H 0.371 -2.434 -0.424", "H 3.191 1.599 0.370", "H 3.979 -0.751 0.177", "H 3.575 0.233 2.406", "H -0.042 -0.512 4.131", "H -1.830 -1.527 2.760", "H -1.534 0.938 2.780", "H -1.524 1.290 0.003", "H -2.264 -0.006 -1.374", "H -2.975 1.136 0.508", "H -1.121 -1.067 -1.398", "H -1.384 -0.186 -3.035", "H 0.364 1.166 -2.959", "H 0.729 1.345 -1.472"], "saddle 2": ["O -0.569 1.457 0.315", "Si 0.968 1.212 0.796", "F 0.773 1.299 2.422", "Ge 2.013 -0.880 0.422", "Ge 1.640 1.182 -2.551", "F 1.888 2.532 0.600", "F -2.752 -1.492 -0.660", "O -2.339 -0.398 1.434", "O -1.717 0.735 -1.949", "O -0.795 -1.898 3.071", "H -0.907 1.233 -0.604", "H 1.220 -1.667 -0.632", "H 3.463 -0.682 -0.045", "H 2.034 -1.714 1.734", "H 0.525 0.465 -3.476", "H 2.858 0.702 -3.476", "H 1.481 2.602 -3.283", "H -2.576 -1.057 0.267", "H -1.774 -0.949 2.039", "H -1.769 0.360 1.168", "H -2.085 -0.126 -1.660", "H -1.002 0.518 -2.581", "H 0.107 -1.965 2.715", "H -0.683 -1.470 3.935"], "intermediate 2": ["O 1.424 0.443 0.540", "Si 0.716 0.505 1.992", "F 1.937 0.484 3.059", "Ge -0.709 2.353 2.448", "Ge -2.263 -0.477 -0.747", "F 1.838 -0.551 -3.063", "F 0.012 -0.918 2.299", "O 0.600 1.502 -1.681", "O -0.281 -3.217 -0.852", "O 1.982 -1.785 -1.019", "H -0.359 1.314 -1.752", "H -2.052 1.855 3.002", "H -0.927 3.152 1.155", "H -0.024 3.252 3.497", "H -1.975 0.656 -1.859", "H -3.807 -0.078 -0.599", "H -1.782 0.456 0.462", "H 1.166 -2.356 -0.935", "H -0.378 -3.678 -0.004", "H 1.018 0.873 -2.308", "H 1.870 -1.082 -0.339", "H -0.965 -2.490 -0.823", "H 1.907 -1.119 -2.187", "H 1.053 0.905 -0.287"], "saddle 3": ["O -1.117 -0.845 0.049", "Si -0.571 -1.137 1.518", "F 1.055 -0.940 1.564", "Ge -1.557 0.141 3.261", "Ge 0.015 -2.329 -2.417", "F 0.581 2.979 0.953", "F -0.690 -2.720 1.871", "O -1.127 1.727 -0.982", "O 1.273 1.186 -2.262", "O 2.219 1.343 0.246", "H -0.709 2.266 -0.284", "H -1.355 1.639 2.979", "H -0.916 -0.216 4.614", "H -3.064 -0.164 3.317", "H 1.050 -1.504 -3.291", "H 0.880 -3.628 -2.185", "H -0.925 -2.841 -3.576", "H 1.970 1.204 -0.711", "H 1.219 0.277 -2.607", "H -1.195 0.827 -0.583", "H 1.290 2.293 0.687", "H 0.360 1.385 -1.937", "H 2.002 0.505 0.692", "H -0.691 -1.447 -0.916"], "the products' complex": ["O -0.419 1.543 -0.125", "Si -1.115 0.842 -1.464", "F -1.534 1.889 -2.672", "Ge -1.520 -1.504 -1.725", "Ge 0.303 -1.287 2.137", "F 0.443 0.657 -2.262", "F -2.677 1.030 -0.778", "O 2.666 -0.595 -1.368", "O 2.297 1.564 0.338", "O -1.594 2.130 2.267", "H -1.191 1.906 1.392", "H -0.253 -2.350 -1.993", "H -2.472 -1.766 -2.922", "H -2.220 -2.127 -0.492", "H 1.113 -0.095 2.676", "H 0.711 -1.578 0.685", "H 0.589 -2.526 3.007", "H 2.330 1.282 1.265", "H 2.566 0.767 -0.176", "H 1.833 -0.266 -1.770", "H 0.567 1.563 -0.056", "H 2.405 -1.400 -0.895", "H -1.198 -0.960 2.199", "H -1.631 1.281 2.732"]}, "notes_on_the_results": {"doubts": ["For saddle 2: the surface is so flat that the vibrations don't confirm it as a saddle."]}, "run_times": ["search by a learned potential (OrbMol-v2) plus a model of solvation (24 atoms): 635 s on 32 vCPUs (AMD EPYC).", "convergence of saddles, with the descents to their ends, by B3LYP-D4 in C-PCM water, in PySCF, 10 runs (24 atoms): 393 to 1,931 s each on 8 vCPUs (AMD EPYC, Intel Xeon).", "relaxation of the lowest candidates by B3LYP-D4 in C-PCM water, in PySCF, 4 runs (24 atoms): 395 to 568 s each on 8 vCPUs (AMD EPYC, Intel Xeon).", "vibrations by B3LYP-D4 in C-PCM water, in PySCF, 8 runs (12 to 24 atoms): 107 to 904 s each on 16 vCPUs (AMD EPYC, Intel Xeon).", "def2-TZVPD single points in PySCF, in four functionals in SMD water, and in ωB97M-V also in C-PCM and a vacuum, 16 runs (2 to 24 atoms): 11 to 968 s each on 4 vCPUs (AMD EPYC, Intel Xeon).", "search by a learned potential (OrbMol-v2) plus a model of solvation, 2 runs (12 atoms): 122 to 333 s each on 16 vCPUs (AMD EPYC).", "relaxation of the lowest candidates by B3LYP-D4 in C-PCM water, in PySCF, 5 runs (2 to 12 atoms): 12 to 159 s each on 4 vCPUs (AMD EPYC, Intel Xeon).", "vibrations by B3LYP-D4 in C-PCM water, in PySCF, 4 runs (2 to 12 atoms): 7 to 189 s each on 4 vCPUs (AMD EPYC).", "search by a learned potential (OrbMol-v2) plus a model of solvation, 3 runs (2 to 9 atoms): 11 to 170 s each on 4 vCPUs (AMD EPYC)."]}